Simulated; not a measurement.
{"title": "The resistivity that dilute N adds to Ta", "method": "Plane-wave PAW DFT in our DFT code, at 570 eV with a Fermi–Dirac smearing of 0.1 eV. In a small cell of 64 sites, r²SCAN relaxed each defect from one or more shaken starts with no symmetry, and the lowest end was searched for lower electronic and magnetic states in each functional but LAK, which is run without spin, and only where r²SCAN finds no moment. A moment that gains under 0.01 eV is dropped. That form, and up to two within 0.2 eV of it, were then relaxed with their symmetry held in a large cell of 216 sites at the crystal's own lattice, which chose between them. The resistivity is that of a lone defect in the infinite metal, to all orders in the large cell's self-consistent potential (on 3×3×3 k-points), and is averaged over its equivalent sites and orientations. One at.% is one defect for each 100 of the crystal's atoms. PBEsol, RPBE and LAK take the same structure, scaled to their own volume of the crystal. It's the cold, dilute limit, with no phonons, clusters or Kondo effect, and with no spin–orbit coupling unless that is named.", "our tests": "In our r²SCAN tests on about ten symmetric defects in six good metals, a denser mesh or a smearing of 0.04 eV changed the resistivity by at most 2%, and a cell of half the size by at most 4% (or 5% for one very weak scatterer). On 28 impurities' places, about twice as many fresh starts of the same kinds found nothing lower by more than about 0.01 eV, but other kinds of start often did. The functionals' spread is no bound on the error. Every guest between the sites also had a separate search, which began with it in a host atom's place. That found a lower form for about one in twelve, all in compounds, and their records give that form or tell of it. About half of all the guests between the sites also had a wider search in VASP, which led to a form lower than ours for about 4% of them, so some of the rest probably have one too. Where H, B, C, N, O, F, P, S, Cl or Ar stands for a host atom, it was also searched from farther off that site. That found a lower form or pair at about one site in five, as their records say. Other guests had that search only in a few roomy hosts. About 600 of the searched sites also had a wider search in VASP, which led to a still lower form or pair at about 4% of them, so some of the rest probably have one too.", "lab check": "This method passed its lab check on elemental metals. The main method differed from the measured residual resistivities of 67 solutes and vacancies, in 12 elemental metals, by 30% on average, where our limit for passing is 35%. The 6 vacancies were off by a factor of 1.6 on average (5 too high), and the 12 solutes in cobalt by a factor of 1.6 on average (11 too low). The worst was a magnetic solute, too low by a factor of 4.9 in r²SCAN, but within a quarter in three other functionals. The main method differed from 6 less certain values, among them Ru's only two, by a factor of 2.3 on average. We found no measurement for Rh, Ir or a compound.", "host": {"formula": "Ta", "structure": "bcc", "space group": "Im-3m (229)", "a, b and c in r²SCAN, Å": [3.305, 3.305, 3.305]}, "defects": [{"defect": "N between the sites", "the added resistivity in the dilute limit, in µΩ·cm per at.%, as a mean over directions": {"r²SCAN": 4.68, "PBEsol": 4.35, "RPBE": 4.59, "LAK": 5.27}, "the methods' range, as % of their mean": 19, "that resistivity from the small cell, in r²SCAN": {"relaxed": 5.25, "relaxed, with spin–orbit coupling": 5.42}, "the relaxed defect, in r²SCAN": {"nearest atoms' distances from it, Å (and those of their sites in the perfect crystal)": ["2 Ta at 2.02 (1.65)", "4 Ta at 2.23 (2.34)"], "largest move of a host atom, Å": 0.37, "swelling of the crystal at a fixed number of sites, Å³, from the stress": 6.9, "Bader charge, e": -1.84}, "search": {"starts": 4, "of which ended in this form": 4}}, {"defect": "N bound to a vacancy on the Ta site", "the added resistivity in the dilute limit, in µΩ·cm per at.%, as a mean over directions": {"r²SCAN": 8.92, "PBEsol": 8.34, "RPBE": 8.84, "LAK": 10.2}, "the methods' range, as % of their mean": 20, "that resistivity from the small cell, in r²SCAN": {"relaxed": 9.19, "with the host's atoms left on their sites": 6.3, "relaxed, with spin–orbit coupling": 9.4}, "the relaxed defect, in r²SCAN": {"nearest atoms' distances from it, Å (and those of their sites in the perfect crystal)": ["1 Ta at 2.12 (1.72)", "4 Ta at 2.12 (2.34)"], "largest move of a host atom, Å": 0.39, "distance from the site's middle, Å": 1.58, "swelling of the crystal at a fixed number of sites, Å³, from the stress": -2.9, "Bader charge, e": -1.74}, "search": {"starts": 4, "of which ended in this form": 4}}], "where it sits": {"about": "Each place's energy over the lowest one's, in eV, with any host atom that it replaces returned to the crystal. Vibrations are left out, and this doesn't say how much dissolves.", "between the sites": {"r²SCAN": 0.0, "PBEsol": 0.0, "RPBE": 0.0}, "bound to a vacancy on the Ta site": {"r²SCAN": 2.8, "PBEsol": 2.79, "RPBE": 2.54}}, "series": ["The resistivity of N between the sites in conductors for wiring", "The resistivity of foreign atoms between the sites of Ta", "The resistivity of N in place of an atom in conductors for wiring", "The resistivity of foreign atoms on the Ta site of Ta"], "structures, in r²SCAN": {"crystal": {"primitive vectors, Å": [[-1.6527, 1.6527, 1.6527], [1.6527, -1.6527, 1.6527], [1.6527, 1.6527, -1.6527]], "atoms, Å": ["Ta 0 0 0"], "supercell, in primitive vectors": [[6, 0, 0], [0, 6, 0], [0, 0, 6]]}, "N between the sites": {"place in the crystal, Å": [1.653, 1.653, 0.0], "nearest atoms, from there": ["N 0 0 0", "Ta 0 0 -2.022", "Ta 0 0 2.022", "Ta -1.575 -1.575 0", "Ta 1.575 -1.575 0", "Ta -1.575 1.575 0", "Ta 1.575 1.575 0", "Ta 0 -3.3 1.68", "Ta 3.3 0 -1.68", "Ta -3.3 0 -1.68", "Ta -3.3 0 1.68", "Ta 0 3.3 -1.68", "Ta 3.3 0 1.68", "Ta 0 3.3 1.68", "Ta 0 -3.3 -1.68", "Ta 1.693 1.693 -3.382", "Ta -1.693 1.693 -3.382", "Ta -1.693 -1.693 3.382", "Ta 1.693 -1.693 3.382", "Ta -1.693 1.693 3.382", "Ta 1.693 1.693 3.382", "Ta 1.693 -1.693 -3.382", "Ta -1.693 -1.693 -3.382"]}, "N bound to a vacancy on the Ta site": {"place in the crystal, Å": [0.0, 0.0, 0.0], "nearest atoms, from there": ["N 0 1.585 0", "Ta 1.497 1.575 -1.497", "Ta -1.497 1.575 -1.497", "Ta -1.497 1.575 1.497", "Ta 1.497 1.575 1.497", "Ta -1.589 -1.622 1.589", "Ta 1.589 -1.622 1.589", "Ta 1.589 -1.622 -1.589", "Ta -1.589 -1.622 -1.589", "Ta 3.367 -0.01 0", "Ta -3.367 -0.01 0", "Ta 0 -0.01 3.367", "Ta 0 -0.01 -3.367", "Ta 0 -3.405 0", "Ta 0 3.7 0", "Ta -3.275 -0.019 3.275", "Ta 3.275 -0.019 3.275", "Ta 3.275 -0.019 -3.275", "Ta -3.275 -0.019 -3.275", "Ta 0 -3.296 3.283", "Ta 0 -3.296 -3.283", "Ta 3.283 -3.296 0", "Ta -3.283 -3.296 0", "Ta 0 3.307 -3.29", "Ta 3.29 3.307 0", "Ta -3.29 3.307 0", "Ta 0 3.307 3.29"]}}, "run_times": ["r²SCAN relaxation of the perfect crystal in our DFT code (1 atoms): 8 s on 8 vCPUs (AMD EPYC).", "r²SCAN relaxations from several starts, without symmetry, in our DFT code, 2 runs (64 to 65 atoms): 1,638 to 3,359 s each on 16 vCPUs (AMD EPYC, Intel Xeon).", "r²SCAN search for lower electronic states in our DFT code, in which at least one calculation stopped for want of memory, 2 runs: 1,516 to 2,524 s each on 16 vCPUs (Intel Xeon, Intel Xeon Platinum 8488C).", "r²SCAN search for lower electronic states in our DFT code, 2 runs (64 to 65 atoms): 37 to 89 s each on one H100.", "PBEsol stresses of the perfect crystal, for its volume, in our DFT code (1 atoms): 8 s on 8 vCPUs (AMD EPYC).", "PBEsol search for lower electronic states in our DFT code, 2 runs (64 to 65 atoms): 438 to 699 s each on 16 vCPUs (AMD EPYC, Intel Xeon 6975P-C).", "RPBE stresses of the perfect crystal, for its volume, in our DFT code (1 atoms): 8 s on 8 vCPUs (AMD EPYC).", "RPBE search for lower electronic states in our DFT code, in which at least one calculation stopped for want of memory: 852 s on 16 vCPUs (Intel Xeon 6975P-C).", "RPBE search for lower electronic states in our DFT code (65 atoms): 42 s on one H100.", "r²SCAN relaxation in our DFT code, in which at least one calculation stopped for want of memory, 2 runs: 357 to 377 s each on 16 vCPUs (Intel Xeon, Intel Xeon Platinum 8488C).", "r²SCAN relaxation in our DFT code, 2 runs (216 to 217 atoms): 22 to 51 s each on one H100.", "r²SCAN residual resistivity in our DFT code, in which at least one calculation stopped for want of memory, 2 runs: 166 to 1,115 s each on 16 vCPUs (Intel Xeon 6975P-C).", "r²SCAN residual resistivity in our DFT code, 2 runs (216 to 217 atoms): 37 to 49 s each on one H100.", "PBEsol residual resistivity in our DFT code, in which at least one calculation stopped for want of memory, 2 runs: 103 to 362 s each on 16 vCPUs (Intel Xeon).", "PBEsol residual resistivity in our DFT code, 2 runs (216 to 217 atoms): 30 to 46 s each on one H100.", "RPBE residual resistivity in our DFT code, in which at least one calculation stopped for want of memory, 2 runs: 177 to 530 s each on 16 vCPUs (AMD EPYC, Intel Xeon 6975P-C).", "RPBE residual resistivity in our DFT code, 2 runs (216 to 217 atoms): 39 to 48 s each on one H100.", "LAK stresses of the perfect crystal, for its volume, in our DFT code (1 atoms): 8 s on 8 vCPUs (AMD EPYC).", "LAK residual resistivity in our DFT code, in which at least one calculation stopped for want of memory, 2 runs: 155 to 222 s each on 16 vCPUs (AMD EPYC, Intel Xeon 6975P-C).", "LAK residual resistivity in our DFT code, 2 runs (216 to 217 atoms): 47 to 48 s each on one H100.", "r²SCAN residual resistivity in our DFT code, 3 runs (64 to 65 atoms): 230 to 361 s each on 16 vCPUs (Intel Xeon, Intel Xeon 6975P-C).", "r²SCAN+SOC residual resistivity in our DFT code, in which at least one calculation stopped for want of memory, 2 runs: 187 to 1,743 s each on 16 vCPUs (Intel Xeon).", "r²SCAN+SOC residual resistivity in our DFT code, 2 runs (64 to 65 atoms): 37 to 45 s each on one H100.", "r²SCAN single point on the perfect supercell in our DFT code, 2 runs (64 to 216 atoms): 75 to 133 s each on 16 vCPUs (AMD EPYC, Intel Xeon).", "PBEsol single point on the perfect supercell in our DFT code (216 atoms): 105 s on 16 vCPUs (AMD EPYC).", "RPBE single point on the perfect supercell in our DFT code (216 atoms): 124 s on 16 vCPUs (AMD EPYC).", "r²SCAN stresses of the perfect crystal, for its volume, in our DFT code (1 atoms): 9 s on 8 vCPUs (AMD EPYC).", "RPBE search for lower electronic states in our DFT code (64 atoms): 586 s on 16 vCPUs (Intel Xeon)."]}